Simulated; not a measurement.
{"formula": "Li4CrPaO6", "space_group": "C2", "property": "Bader charges", "method": {"name": "r²SCAN+U (U = 1 eV on Cr), with Bader's analysis of the density", "program": "our DFT code", "known_error": "In our tests on over 100 crystals, our DFT code's and VASP's mean charges of an element differed by 0.01 e in the median, and by about 0.3 e at most, in perchlorates, where our DFT code's match a calculation with all the electrons."}, "notes": ["Sites are numbered by element in the order of the structure's list, and are given only where an element's atoms differ by 0.05 e or more.", "A Bader charge is not an oxidation state: in a salt it's usually smaller, and in an alloy it also counts how the atoms share the space.", "Our own script averages the atoms' charges, and gives any maximum of the density on a bond between two like atoms of a non-metal or metalloid to those atoms.", "The values leave out spin–orbit coupling.", "The remaining notes are on the crystal's structure and ground state.", "Few compounds of Pa have been made, so a missing competing phase is likelier than usual.", "In our tests on oxides, the gap in r²SCAN with a U missed measured ones by 0.5 eV on average, and was about as often too wide as too narrow.", "r²SCAN+U can choose the wrong magnetic order, or give one to a crystal that really has none."], "caution": "The crystal's structure or ground state is in some doubt; see the notes after the results.", "values": {"mean_charges_e": {"Li": 0.9, "Cr": 1.81, "Pa": 2.85, "O": -1.38}, "charges_of_unlike_sites_e": {"O1": -1.34, "O2": -1.4, "O3": -1.39}, "mean_basin_volumes_Å3": {"Li": 3.1, "Cr": 7.7, "Pa": 15.4, "O": 14.6}}, "structure": {"cell": {"a": 5.272, "b": 9.497, "c": 5.114, "beta": 106.07}, "sites": [["Li", "2a", 0, 0, 0], ["Li", "2a", 0, 0.2733, 0], ["Li", "2a", 0, 0.5843, 0], ["Li", "2b", 0, 0.4585, 0.5], ["Cr", "2b", 0, 0.1219, 0.5], ["Pa", "2b", 0, 0.7915, 0.5], ["O", "4c", 0.2179, 0.2748, 0.7284], ["O", "4c", 0.2194, 0.9688, 0.7324], ["O", "4c", 0.246, 0.1257, 0.2634]], "relaxed_in": "r²SCAN+U (U = 1 eV on Cr)", "starting_structure": "a calculated one from the Open Quantum Materials Database"}, "ground_state": {"method": "r²SCAN+U", "program": "our DFT code", "energy_above_hull_meV_per_atom": 36, "magnetic_order": "antiferromagnetic", "kind_of_order_is_decided_in_this_method": false}, "notes_on_the_results": {"notes": ["The remaining notes are on the crystal's structure and ground state.", "The magnetic order is undecided, since the lowest states are too close to rank with confidence.", "The gap depends on the order: in r²SCAN+U and on the same k-points, another state, with a net moment of 3.0 μB per formula unit, has a gap that is 0.10 eV narrower."]}, "run_times": {"this_property": ["Our DFT code, r²SCAN+U single point with Bader charges (24 atoms, 144 k-points, spin-polarised): 1.9 min on 16 vCPUs (Intel Xeon)."]}}